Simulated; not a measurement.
{"material": "amorphous CaMgO₂ on monolayer MoS₂", "family": "amorphous insulators on monolayer channels", "design": {"channel": "MoS2", "host": "Ca", "guest": "Mg", "share": 0.5, "nitrogen": 0}, "what": "one periodic stack of amorphous CaMgO₂ and monolayer MoS₂, with two interfaces", "formula": "Ca33Mg33Mo12H8O70S24", "method": "A stack is periodic, with one perfect trigonal prismatic sheet of 12 formula units between the two faces of a film of the insulator. The film was melted and quenched alone by the learned potential PET-MAD, with every mass set to 25 u, and four hydrogens on each face, which extra anions balance (two H₂O in an oxide). Restraints kept it within 21 Å, the anions apart, and each hydrogen on an anion near its face. That potential, with D3's dispersion, laid the sheet on the film and set the stack's height. Then r²SCAN+rVV10 relaxed its atoms for up to about eight steps at Γ, and r²SCAN at one other k-point lined up the sheet and the film's middle by the potentials at their atoms. The insulator's edges are medians over 6 cells of the glass alone, which PET-MAD quenched and r²SCAN relaxed. They are from PBE0 with 1/ε∞ of exact exchange, in one snapshot of PET-MAD's zero-point and 300 K vibrations. The sheet is cut from the 2H crystal, as r²SCAN+rVV10 relaxes that. Its edges are the free sheet's in HSE06, each moved as spin–orbit coupling moves r²SCAN's. The code is our DFT code, but for the crystal, the spin–orbit shifts and the glass's ε∞, which are VASP's.", "check_against_measurements": {"summary": "This method failed its check, against 20 barriers for holes by photoemission on MoS₂ and WS₂ of one or more layers. A change of insulator was 1.31 eV off (root mean square), where 0.5 was allowed and predicting no change gives 1.28. The values were 1.0 eV off, and the worst, one each of TiO₂ and ZnO, 2.5 eV. Three changes of channel on silica were 0.95 eV off, against 0.57. Six conduction edges by internal photoemission were from 0.4 eV too low to 1.4 eV too high. These figures are from before hydrogen was tethered to the anions in the melt. The channel's gap, which the barrier for electrons subtracts, is unchecked, as are the density, the permittivity and the bonds.", "properties": {}}, "caveats": ["The barriers rest on the dipoles of the film's faces, which the potential and the assumed amount of hydrogen set, and the standard errors leave that out. The potential feels no long-range field, and nothing keeps a film unpolarised. So a stack's barriers are for the film's middle, between faces whose own can differ by 2 eV. An insulator that is grown on a sheet may meet it quite differently, and its screening of the sheet's gap isn't included.", "A stack has a gap if r²SCAN gives it over 0.3 eV at its one k-point. The others are averaged in, and the mean is unsound if they are the majority.", "By our own rule, a cell is partly crystallised if its cations' strongest Bragg peak is over half a perfect crystal's. Glassy ones have 0.15 to 0.4 of it, and some lie between.", "The hybrid's gaps of these glasses can miss those of real films by about 2 eV either way. Silica's is 9.9 eV against a measured 8.9 (Afanas'ev and Stesmans, 2000).", "The quick quench leaves defects in some films, such as molecules of water, or silicon with under four anions."], "this_stack": {"electron_barrier_ev": 3.379, "hole_barrier_ev": -0.191, "r2scan_gap_at_one_k_point_ev": 0.429}, "mean_of_all_stacks": {"electron_barrier_ev": 3.368, "hole_barrier_ev": -0.182, "percent_with_a_gap": 50.0}, "partly_crystallised": false, "strongest_bragg_peak_of_the_cations": 0.399, "closest_pair_across_without_hydrogen": {"atoms": "S–O", "angstrom": 2.89}, "hydrogens_on_no_anion": 0, "oxygens_with_two_or_more_hydrogens": 0, "quench_ps": 15.6, "structure_from_learned_potential": {"lattice_angstrom": [[11.0, 0.0, 0.0], [-5.5, 9.526, 0.0], [0.0, 0.0, 26.607]], "sites_fractional": [["Mo", 0.1711, 0.6734, 0.059], ["S", 0.8376, 0.3401, 0.0006], ["S", 0.8368, 0.3404, 0.1178], ["Mo", 0.339, 0.0062, 0.0585], ["S", 0.0037, 0.6721, 0.0007], ["S", 0.0033, 0.6714, 0.1174], ["Mo", 0.1725, 0.173, 0.0597], ["S", 0.8362, 0.8387, 0.0011], ["S", 0.8375, 0.8389, 0.1182], ["Mo", 0.3384, 0.5076, 0.0595], ["S", 0.0037, 0.1716, 0.0034], ["S", 0.0031, 0.1747, 0.1168], ["Mo", 0.5035, 0.8392, 0.0594], ["S", 0.1719, 0.5067, 0.0008], ["S", 0.1724, 0.5087, 0.1173], ["Mo", 0.5052, 0.34, 0.0593], ["S", 0.1709, 0.0062, 0.0006], ["S", 0.1733, 0.0058, 0.1164], ["Mo", 0.6702, 0.6725, 0.0597], ["S", 0.3379, 0.3404, 0.0012], ["S", 0.3391, 0.341, 0.1175], ["Mo", 0.8351, 0.0039, 0.0599], ["S", 0.5043, 0.6729, 0.0011], ["S", 0.5039, 0.6737, 0.1181], ["Mo", 0.6705, 0.1731, 0.0591], ["S", 0.3379, 0.8392, 0.0005], ["S", 0.3376, 0.8402, 0.1175], ["Mo", 0.8368, 0.5059, 0.0592], ["S", 0.5047, 0.174, 0.0003], ["S", 0.504, 0.1729, 0.1173], ["Mo", 0.0037, 0.8382, 0.0591], ["S", 0.6707, 0.507, 0.001], ["S", 0.671, 0.5065, 0.1179], ["Mo", 0.0042, 0.342, 0.0594], ["S", 0.6706, 0.0056, 0.0009], ["S", 0.6695, 0.0061, 0.1178], ["Mg", 0.9485, 0.341, 0.8536], ["O", 0.9303, 0.3286, 0.5392], ["O", 0.6625, 0.8823, 0.795], ["O", 0.7913, 0.95, 0.302], ["Mg", 0.8849, 0.4775, 0.6673], ["O", 0.0586, 0.0755, 0.2135], ["O", 0.8167, 0.1273, 0.719], ["Mg", 0.9472, 0.3352, 0.7365], ["Mg", 0.1535, 0.3574, 0.6494], ["O", 0.4597, 0.8888, 0.7218], ["Mg", 0.2358, 0.3792, 0.7768], ["O", 0.9009, 0.6608, 0.6596], ["Mg", 0.8265, 0.8125, 0.3307], ["Ca", 0.6881, 0.5775, 0.7212], ["O", 0.869, 0.8419, 0.5705], ["O", 0.421, 0.8056, 0.3194], ["O", 0.5416, 0.1913, 0.5498], ["O", 0.6839, 0.3111, 0.4576], ["Mg", 0.556, 0.2934, 0.6114], ["O", 0.5435, 0.6943, 0.5422], ["O", 0.5859, 0.661, 0.6593], ["Ca", 0.1805, 0.026, 0.4135], ["O", 0.3774, 0.3044, 0.6248], ["O", 0.4736, 0.4345, 0.7615], ["Mg", 0.4507, 0.2855, 0.8102], ["Ca", 0.5929, 0.0957, 0.4823], ["Ca", 0.2294, 0.3373, 0.4359], ["O", 0.9249, 0.9366, 0.3896], ["Mg", 0.47, 0.5018, 0.6154], ["Ca", 0.0001, 0.0759, 0.704], ["Ca", 0.7189, 0.9011, 0.4332], ["Mg", 0.2514, 0.3667, 0.5384], ["Ca", 0.7743, 0.4068, 0.533], ["Mg", 0.1663, 0.6672, 0.8151], ["Mg", 0.3258, 0.9544, 0.6989], ["O", 0.6726, 0.6118, 0.3456], ["Ca", 0.2317, 0.3066, 0.2244], ["Ca", 0.515, 0.6368, 0.8044], ["O", 0.0575, 0.3634, 0.2259], ["O", 0.6257, 0.3188, 0.3326], ["Mg", 0.3754, 0.175, 0.5153], ["Ca", 0.1183, 0.5402, 0.5559], ["O", 0.9852, 0.6348, 0.5446], ["O", 0.4137, 0.372, 0.4988], ["O", 0.4857, 0.7484, 0.4293], ["Ca", 0.1949, 0.9889, 0.8032], ["Ca", 0.6269, 0.0036, 0.3124], ["O", 0.2613, 0.234, 0.824], ["O", 0.0448, 0.1635, 0.6204], ["Mg", 0.5816, 0.5482, 0.5188], ["O", 0.9191, 0.5147, 0.3814], ["Mg", 0.0081, 0.8039, 0.7108], ["O", 0.348, 0.2671, 0.3848], ["O", 0.98, 0.0071, 0.804], ["O", 0.6619, 0.1274, 0.2348], ["Ca", 0.428, 0.7357, 0.6058], ["Ca", 0.4974, 0.9602, 0.7995], ["Ca", 0.319, 0.6793, 0.2526], ["O", 0.1286, 0.8417, 0.225], ["O", 0.1223, 0.626, 0.2874], ["O", 0.218, 0.0189, 0.5649], ["Ca", 0.7835, 0.2769, 0.3906], ["O", 0.7959, 0.4993, 0.2577], ["O", 0.7285, 0.6428, 0.8025], ["O", 0.2252, 0.4986, 0.4907], ["Mg", 0.8165, 0.8362, 0.7899], ["O", 0.051, 0.453, 0.6769], ["O", 0.0198, 0.2828, 0.7963], ["O", 0.2869, 0.5855, 0.7873], ["O", 0.9697, 0.7577, 0.3181], ["O", 0.3573, 0.0342, 0.4632], ["Mg", 0.2092, 0.8475, 0.4903], ["O", 0.8393, 0.2298, 0.3117], ["O", 0.596, 0.3184, 0.8593], ["Ca", 0.5824, 0.4119, 0.4201], ["O", 0.634, 0.9504, 0.6114], ["O", 0.7425, 0.3154, 0.6323], ["O", 0.9957, 0.5292, 0.8452], ["Mg", 0.2055, 0.1222, 0.6222], ["O", 0.4159, 0.1141, 0.7691], ["Ca", 0.8348, 0.1797, 0.6042], ["Ca", 0.8911, 0.1229, 0.2438], ["O", 0.3776, 0.5084, 0.2739], ["Mg", 0.0428, 0.006, 0.5331], ["O", 0.2411, 0.4705, 0.3696], ["Mg", 0.8256, 0.085, 0.7933], ["O", 0.6392, 0.0394, 0.3985], ["Mg", 0.7364, 0.3031, 0.2737], ["Ca", 0.6559, 0.8849, 0.6966], ["O", 0.1172, 0.189, 0.5031], ["Mg", 0.4219, 0.1842, 0.3346], ["O", 0.1562, 0.9931, 0.6843], ["Ca", 0.9294, 0.7167, 0.4156], ["Mg", 0.8857, 0.7236, 0.5185], ["O", 0.8442, 0.8349, 0.7171], ["O", 0.2672, 0.798, 0.6421], ["O", 0.9838, 0.2184, 0.8939], ["Mg", 0.8069, 0.5385, 0.3308], ["O", 0.2842, 0.4936, 0.5992], ["O", 0.7709, 0.0248, 0.505], ["O", 0.6432, 0.5067, 0.584], ["O", 0.1885, 0.2934, 0.7118], ["Mg", 0.3997, 0.6845, 0.4935], ["O", 0.3596, 0.2466, 0.2757], ["Ca", 0.1067, 0.5265, 0.4225], ["O", 0.3251, 0.7889, 0.533], ["Ca", 0.6414, 0.1873, 0.7068], ["Ca", 0.4048, 0.8942, 0.3979], ["O", 0.1436, 0.7811, 0.7553], ["O", 0.0409, 0.8735, 0.4808], ["Ca", 0.795, 0.4874, 0.817], ["O", 0.7443, 0.1944, 0.8257], ["O", 0.2884, 0.8572, 0.8487], ["O", 0.4543, 0.1256, 0.6599], ["O", 0.0906, 0.2043, 0.3052], ["O", 0.7369, 0.6115, 0.4715], ["Mg", 0.9874, 0.6636, 0.2536], ["O", 0.2783, 0.984, 0.3428], ["Ca", 0.0596, 0.4109, 0.3127], ["Mg", 0.2806, 0.3376, 0.3277], ["O", 0.1669, 0.7585, 0.4164], ["O", 0.9777, 0.2523, 0.4158], ["Ca", 0.4607, 0.6438, 0.3544], ["Ca", 0.0866, 0.7998, 0.6053], ["Ca", 0.2433, 0.6646, 0.7106], ["Mg", 0.1565, 0.77, 0.3382], ["O", 0.8022, 0.4138, 0.7364], ["Mg", 0.0766, 0.1738, 0.8429], ["Ca", 0.4281, 0.9918, 0.5919], ["Mg", 0.7619, 0.6899, 0.6207], ["Ca", 0.1431, 0.0125, 0.2808], ["Ca", 0.5641, 0.4642, 0.2734], ["Mg", 0.9352, 0.1115, 0.3554], ["Mg", 0.71, 0.8822, 0.5567], ["Mg", 0.9454, 0.2048, 0.489], ["Ca", 0.3627, 0.246, 0.7082], ["H", 0.1477, 0.8695, 0.1906], ["H", 0.0416, 0.0133, 0.1858], ["H", 0.6073, 0.1061, 0.2046], ["H", 0.0351, 0.4068, 0.1989], ["H", 0.6787, 0.2139, 0.8437], ["H", 0.2923, 0.8543, 0.8847], ["H", 0.9712, 0.1947, 0.9288], ["H", 0.5767, 0.3195, 0.8944]]}, "structure_after_r2scan": {"lattice_angstrom": [[11.0, 0.0, 0.0], [-5.5, 9.526, 0.0], [0.0, 0.0, 26.607]], "sites_fractional": [["Mo", 0.2603, 0.7113, 0.0496], ["S", 0.926, 0.3771, 0.9907], ["S", 0.9279, 0.3791, 0.1081], ["Mo", 0.4269, 0.0446, 0.0505], ["S", 0.094, 0.7117, 0.9907], ["S", 0.0933, 0.7101, 0.108], ["Mo", 0.2608, 0.2116, 0.0508], ["S", 0.9276, 0.8789, 0.9911], ["S", 0.927, 0.8777, 0.1083], ["Mo", 0.4271, 0.5448, 0.0503], ["S", 0.0962, 0.2112, 0.9915], ["S", 0.0945, 0.2143, 0.1085], ["Mo", 0.5933, 0.8773, 0.0509], ["S", 0.2615, 0.5452, 0.9908], ["S", 0.2597, 0.5445, 0.1086], ["Mo", 0.5943, 0.3784, 0.0505], ["S", 0.261, 0.0453, 0.9916], ["S", 0.2595, 0.0436, 0.1093], ["Mo", 0.7605, 0.7115, 0.0497], ["S", 0.4272, 0.3778, 0.9918], ["S", 0.4276, 0.3788, 0.1096], ["Mo", 0.9286, 0.0456, 0.0503], ["S", 0.5931, 0.7116, 0.9916], ["S", 0.5941, 0.7106, 0.1091], ["Mo", 0.7606, 0.2116, 0.0504], ["S", 0.4279, 0.8788, 0.9916], ["S", 0.4257, 0.877, 0.1093], ["Mo", 0.9269, 0.5446, 0.0493], ["S", 0.5936, 0.2113, 0.9918], ["S", 0.594, 0.2116, 0.1091], ["Mo", 0.0936, 0.8777, 0.0499], ["S", 0.7595, 0.5442, 0.9909], ["S", 0.7619, 0.5458, 0.1087], ["Mo", 0.094, 0.3783, 0.0491], ["S", 0.7592, 0.0432, 0.9928], ["S", 0.7618, 0.0453, 0.1094], ["Mg", 0.9123, 0.3194, 0.8592], ["O", 0.9085, 0.3163, 0.5422], ["O", 0.6457, 0.8787, 0.8009], ["O", 0.7783, 0.9443, 0.2986], ["Mg", 0.8668, 0.4708, 0.6715], ["O", 0.0395, 0.0742, 0.2055], ["O", 0.7966, 0.1197, 0.7212], ["Mg", 0.9359, 0.3267, 0.7381], ["Mg", 0.1388, 0.3508, 0.6532], ["O", 0.441, 0.8866, 0.7274], ["Mg", 0.2155, 0.3757, 0.7838], ["O", 0.8779, 0.6528, 0.664], ["Mg", 0.8015, 0.8027, 0.3308], ["Ca", 0.6663, 0.5779, 0.7243], ["O", 0.8468, 0.8311, 0.5718], ["O", 0.412, 0.7941, 0.3213], ["O", 0.5203, 0.1829, 0.5521], ["O", 0.6712, 0.3057, 0.4588], ["Mg", 0.5346, 0.2862, 0.6147], ["O", 0.5213, 0.6847, 0.5441], ["O", 0.5669, 0.6539, 0.6611], ["Ca", 0.1587, 0.0131, 0.4149], ["O", 0.3537, 0.2964, 0.6293], ["O", 0.4533, 0.4289, 0.7647], ["Mg", 0.4241, 0.2823, 0.8158], ["Ca", 0.5738, 0.0882, 0.484], ["Ca", 0.2039, 0.3261, 0.4368], ["O", 0.9025, 0.9275, 0.3892], ["Mg", 0.4496, 0.4936, 0.6172], ["Ca", 0.981, 0.0682, 0.7082], ["Ca", 0.6986, 0.8925, 0.4355], ["Mg", 0.2313, 0.3579, 0.5393], ["Ca", 0.7522, 0.394, 0.5378], ["Mg", 0.141, 0.6487, 0.8225], ["Mg", 0.3083, 0.95, 0.7015], ["O", 0.6503, 0.6015, 0.3473], ["Ca", 0.2121, 0.2961, 0.2248], ["Ca", 0.4946, 0.629, 0.8096], ["O", 0.0473, 0.3636, 0.2233], ["O", 0.6005, 0.3063, 0.333], ["Mg", 0.3527, 0.1633, 0.5176], ["Ca", 0.0948, 0.5272, 0.5589], ["O", 0.961, 0.6227, 0.5487], ["O", 0.3937, 0.3618, 0.4985], ["O", 0.4635, 0.7413, 0.432], ["Ca", 0.1708, 0.963, 0.8094], ["Ca", 0.6113, 0.9938, 0.3127], ["O", 0.2469, 0.2593, 0.8364], ["O", 0.025, 0.1559, 0.6258], ["Mg", 0.5603, 0.5399, 0.52], ["O", 0.913, 0.5055, 0.3732], ["Mg", 0.9858, 0.7965, 0.7154], ["O", 0.322, 0.2558, 0.3842], ["O", 0.9779, 0.9886, 0.8121], ["O", 0.6443, 0.1183, 0.2334], ["Ca", 0.4037, 0.7249, 0.6082], ["Ca", 0.4746, 0.952, 0.8055], ["Ca", 0.3103, 0.6655, 0.2573], ["O", 0.0504, 0.8335, 0.2151], ["O", 0.1088, 0.6329, 0.2803], ["O", 0.1966, 0.01, 0.5671], ["Ca", 0.7642, 0.2678, 0.3912], ["O", 0.7713, 0.4861, 0.2572], ["O", 0.707, 0.6376, 0.8072], ["O", 0.2035, 0.4887, 0.4919], ["Mg", 0.8003, 0.833, 0.7959], ["O", 0.0355, 0.4484, 0.6791], ["O", 0.9868, 0.2649, 0.8019], ["O", 0.2645, 0.5784, 0.7928], ["O", 0.9425, 0.7466, 0.3173], ["O", 0.338, 0.0257, 0.4639], ["Mg", 0.1893, 0.8387, 0.4922], ["O", 0.8197, 0.2217, 0.3114], ["O", 0.5807, 0.3205, 0.8608], ["Ca", 0.554, 0.3947, 0.4241], ["O", 0.6116, 0.9419, 0.614], ["O", 0.7233, 0.31, 0.6355], ["O", 0.9715, 0.5129, 0.8558], ["Mg", 0.1829, 0.1122, 0.6248], ["O", 0.3857, 0.107, 0.7763], ["Ca", 0.8173, 0.1718, 0.6087], ["Ca", 0.8777, 0.1223, 0.2441], ["O", 0.359, 0.4937, 0.2747], ["Mg", 0.0219, 0.9943, 0.5341], ["O", 0.2162, 0.4635, 0.3692], ["Mg", 0.7927, 0.0814, 0.7951], ["O", 0.6204, 0.0302, 0.3981], ["Mg", 0.7108, 0.2903, 0.2749], ["Ca", 0.6342, 0.8774, 0.6988], ["O", 0.0955, 0.1784, 0.5047], ["Mg", 0.3947, 0.1698, 0.3345], ["O", 0.1361, 0.9834, 0.6878], ["Ca", 0.9045, 0.7084, 0.4167], ["Mg", 0.8643, 0.7115, 0.5205], ["O", 0.8231, 0.8308, 0.7226], ["O", 0.2492, 0.7922, 0.6467], ["O", 0.9418, 0.1875, 0.9008], ["Mg", 0.7839, 0.5294, 0.3307], ["O", 0.2635, 0.4833, 0.6005], ["O", 0.7478, 0.0143, 0.5064], ["O", 0.6202, 0.4958, 0.5851], ["O", 0.163, 0.2876, 0.7187], ["Mg", 0.3771, 0.676, 0.4964], ["O", 0.3337, 0.2289, 0.2744], ["Ca", 0.0852, 0.5174, 0.4249], ["O", 0.3013, 0.7791, 0.536], ["Ca", 0.6246, 0.1831, 0.7101], ["Ca", 0.383, 0.8833, 0.3981], ["O", 0.1124, 0.7621, 0.762], ["O", 0.0183, 0.8613, 0.4818], ["Ca", 0.7816, 0.4884, 0.8192], ["O", 0.7067, 0.1719, 0.8349], ["O", 0.2658, 0.8399, 0.8551], ["O", 0.4359, 0.121, 0.6639], ["O", 0.0682, 0.1969, 0.3031], ["O", 0.7155, 0.6032, 0.4721], ["Mg", 0.9581, 0.6573, 0.2526], ["O", 0.2498, 0.9693, 0.3414], ["Ca", 0.0346, 0.4138, 0.3128], ["Mg", 0.2548, 0.3289, 0.3281], ["O", 0.1432, 0.7495, 0.4169], ["O", 0.9562, 0.2425, 0.4172], ["Ca", 0.4425, 0.631, 0.3597], ["Ca", 0.0677, 0.7905, 0.6089], ["Ca", 0.2211, 0.6589, 0.716], ["Mg", 0.1234, 0.7538, 0.3389], ["O", 0.7916, 0.4028, 0.7416], ["Mg", 0.0522, 0.1611, 0.8478], ["Ca", 0.4113, 0.9849, 0.5956], ["Mg", 0.741, 0.6776, 0.6217], ["Ca", 0.111, 0.0042, 0.2819], ["Ca", 0.539, 0.4466, 0.2766], ["Mg", 0.9158, 0.1058, 0.3558], ["Mg", 0.6874, 0.8729, 0.5591], ["Mg", 0.9231, 0.1943, 0.4914], ["Ca", 0.3385, 0.2376, 0.7126], ["H", 0.1204, 0.8463, 0.1908], ["H", 0.0235, 0.9827, 0.1952], ["H", 0.584, 0.0968, 0.2047], ["H", 0.0208, 0.4172, 0.2022], ["H", 0.6481, 0.2115, 0.8456], ["H", 0.274, 0.8405, 0.8912], ["H", 0.8594, 0.1098, 0.9151], ["H", 0.5676, 0.3231, 0.8963]]}, "definitions": "The barrier for holes is the channel's valence edge less the insulator's, and that for electrons is the insulator's conduction edge less the channel's. By our own rule, the glass's valence edge passes over one filled level for every 20 anions, which in oxides usually puts it 0.2 to 0.7 eV under the highest, and with nitrogen can put it further. Its conduction edge passes over up to as many empty levels that are spread over fewer than ten atoms.", "run_times": ["r²SCAN and HSE06 on the channel in our DFT code, 2 runs (3 to 12 atoms): 8 to 30 s each on 16 vCPUs (AMD EPYC, Intel Xeon).", "melt, quench and vibrations of the glass with PET-MAD, 6 runs (120 atoms): 2,224 to 3,639 s each on 4 vCPUs (AMD EPYC).", "r²SCAN relaxation of the glass in our DFT code, 6 runs (120 atoms): 100 to 439 s each on 16 vCPUs (AMD EPYC, Intel Xeon).", "levels of the glass in our DFT code, once with HSE06 and twice with dielectric-dependent PBE0, 6 runs (120 atoms): 294 to 620 s each on 16 vCPUs (AMD EPYC).", "melt and quench of the film with PET-MAD, 16 runs (144 atoms): 1,894 to 3,994 s each on 4 vCPUs (AMD EPYC).", "relaxation of the sheet on the film with PET-MAD and D3, 16 runs (180 atoms): 524 to 746 s each on 4 vCPUs (AMD EPYC).", "r²SCAN+rVV10 relaxation of the stack in our DFT code, 16 runs (180 atoms): 77 to 166 s each on 16 vCPUs (AMD EPYC)."]}